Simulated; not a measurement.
{"formula": "La2Ni4InSn3", "space_group": "P-4m2", "property": "orbital make-up of the electronic states", "method": {"name": "r²SCAN, with Löwdin's projections of the states", "program": "our DFT code", "known_error": "In our tests on 61 crystals, our DFT code and VASP agreed within 0.05 eV on a centre and 1 point on a share nine times in ten, but another choice of orbitals often changes a share by 10 to 60% of itself, and typically moves a centre by 0.1 eV, or by 0.3 for an early metal's d and 0.7 for a metal's p."}, "notes": ["Our DFT code projects the states on free atoms' orbitals, made orthogonal by Löwdin's method, and our own script averages over energy, so counts and shares are approximate.", "A shell's centre is the mean energy of the middle 80% of its filled states, over all its element's atoms, and its marks are the means around their 10% and 90% points. Its count includes its share of the bonds, so a formally empty shell has one too.", "Energies are from the Fermi level, and states are counted down to −12 eV, or −17 for La 5d, In 5s, In 5p, Sn 5s and Sn 5p. A shell may have gaps between its marks, so its centre is a mean and needn't be a level. Weight in a distant band can pull a mark far out, and the centre too.", "Densities of states are of both spins, and are converged to about 5%, except beside narrow peaks and in dips. Those at the Fermi level are averaged over about 0.1 eV, so beside a steep edge they take in its tail.", "The rest of the states lies in shells that aren't named, such as most elements' outer s, or in no orbital, as between the atoms. Most metals' empty p shells aren't projected on, so their neighbours' counts and shares take in part of that weight.", "The d shell of La is wide enough to take in part of the neighbours' states, so its weight in the filled states and at the Fermi level can be too high.", "The f shell of La is empty in the free atom, so its count is mixed in from other states, and its weight in the filled states and at the Fermi level depends much on the projection.", "These states are calculated without spin–orbit coupling, which would split In 5p and Sn 5p."], "values": {"filled_shells": {"La 5d": {"electrons_per_atom": 2.2, "centre_eV": -2.31, "lower_mark_eV": -6.8, "upper_mark_eV": -0.3}, "La 4f": {"electrons_per_atom": 0.2, "centre_eV": -1.56, "lower_mark_eV": -4.2, "upper_mark_eV": -0.2}, "Ni 3d": {"electrons_per_atom": 8.9, "centre_eV": -1.64, "lower_mark_eV": -2.7, "upper_mark_eV": -0.8}, "In 5s": {"electrons_per_atom": 1.2, "centre_eV": -5.77, "lower_mark_eV": -8.8, "upper_mark_eV": -2.2}, "In 5p": {"electrons_per_atom": 2.2, "centre_eV": -2.9, "lower_mark_eV": -7.8, "upper_mark_eV": -0.4}, "Sn 5s": {"electrons_per_atom": 1.4, "centre_eV": -7.71, "lower_mark_eV": -9.0, "upper_mark_eV": -3.8}, "Sn 5p": {"electrons_per_atom": 2.9, "centre_eV": -2.77, "lower_mark_eV": -5.0, "upper_mark_eV": -0.6}}, "states_at_the_fermi_level_per_eV_per_atom": 0.7, "mean_states_per_eV_per_atom_in_ranges_from_the_fermi_level": {"−1.5 to 0 eV": 1.36, "−0.3 to 0 eV": 0.76, "0 to 0.3 eV": 0.61, "0 to 1.5 eV": 0.43}, "shares_at_the_fermi_level_percent": {"Ni 3d": 39, "La 5d": 24, "Sn 5p": 20, "In 5p": 7, "La 4f": 2, "Sn 5s": 1, "In 5s": 1, "the rest": 6}, "states_at_the_fermi_level_per_eV_per_atom_of_its_element": {"La 5d": 0.84, "La 4f": 0.085, "Ni 3d": 0.69, "In 5s": 0.04, "In 5p": 0.47, "Sn 5s": 0.033, "Sn 5p": 0.46}}, "structure": {"cell": {"a": 4.46, "c": 10.227}, "sites": [["La", "2g", 0, 0.5, 0.2394], ["Ni", "1a", 0, 0, 0], ["Ni", "1b", 0.5, 0.5, 0], ["Ni", "2g", 0, 0.5, 0.6311], ["In", "1c", 0.5, 0.5, 0.5], ["Sn", "1d", 0, 0, 0.5], ["Sn", "2g", 0, 0.5, 0.877]], "relaxed_in": "r²SCAN", "starting_structure": "a calculated one from the Alexandria database"}, "ground_state": {"method": "r²SCAN", "program": "our DFT code", "energy_above_hull_meV_per_atom": 0, "magnetic_order": "none"}, "notes_on_the_results": {"notes": ["Within 1.5 eV of the Fermi level the density of states, per eV and atom and averaged over about 0.1 eV, is highest (5.09) at the lower end of that range. Within 1.5 eV of the Fermi level it is lowest (0.26) at +1.45 eV."]}, "run_times": {"this_property": ["Our DFT code, r²SCAN single point with density of states (10 atoms, 256 k-points, 1,575-point k-mesh for the density of states): 40 s on 16 vCPUs (AMD EPYC)."]}}